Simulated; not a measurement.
{"formula": "La2CoPdO6", "space_group": "R-3", "property": "band gap and magnetic moments under pressure", "method": {"name": "r²SCAN+U (U = 2.3 eV on Co), from cells of slightly less and more volume with the shape and atoms relaxed, at 0 K", "program": "dft", "known_error": "In our tests of r²SCAN on nine mostly stiff crystals without moments, the gap's dE/d ln V was on average 1.0 eV from the measured one and its dE/dP 7 meV per GPa, though a soft crystal's error per GPa can be many times that, and those tests say nothing of a magnet's slopes."}, "notes": ["The remaining notes are on the crystal's structure and ground state.", "In our tests on oxides, the gap in r²SCAN with a U missed measured ones by 0.5 eV on average, and was about as often too wide as too narrow.", "r²SCAN+U can choose the wrong magnetic order, or give one to a crystal that really has none."], "caution": "Some of these results are doubtful; see the notes after them.", "structure": {"cell": {"a": 5.663, "c": 13.34}, "sites": [["La", "6c", 0, 0, 0.2508], ["Co", "3a", 0, 0, 0], ["Pd", "3b", 0, 0, 0.5], ["O", "18f", -0.0034, 0.4194, 0.7505]], "relaxed_in": "r²SCAN+U (U = 2.3 eV on Co)", "starting_structure": "a calculated one from the Alexandria database"}, "values": {"gap_slope_with_pressure_meV_per_GPa": 0.0, "gap_slope_with_log_volume_eV": 0.01, "least_direct_gap_slope_with_log_volume_eV": -0.03, "log_moment_slope_with_log_volume": 0.17, "hydrostatic_bulk_modulus_GPa": 168}, "ground_state": {"method": "r²SCAN+U", "program": "dft", "energy_above_hull_meV_per_atom": 0, "band_gap_eV": 1.53, "magnetic_order": "antiferromagnetic"}, "notes_on_the_results": {"notes": ["With 2% less and more volume (steps of 0.02 in ln V), and the shape and atoms relaxed, in the same magnetic order, the pressure changes by +3.52 and −3.19 GPa, which is a bulk modulus of 168 GPa. Each 1% of volume changes a by 0.30% and c by 0.41%.", "The r²SCAN+U gap changes by +1 meV when squeezed and by +2 meV when stretched, so dE/d ln V is 0.01 eV and dE/dP is 0.0 meV per GPa. The two sides differ, so that slope is rough.", "The least direct gap changes by +1 meV when squeezed and by 0 meV when stretched, so its dE/d ln V is −0.03 eV and its dE/dP is 0.2 meV per GPa.", "The integral of the spin density's size, which is 0.30 μB per atom, changes by −0.35% when squeezed and by +0.32% when stretched, so d ln m/d ln V is 0.17.", "A slope of under 1 eV in the volume is within the method's error, so even its sign is unsure."]}, "run_times": {"this_property": ["r²SCAN+U relaxation in a fixed cell, 9 runs (20 atoms, 168 k-points, spin-polarised): from 78 s (4 steps) to 2.7 min (5 steps) on 16 vCPUs (AMD EPYC), summing to 19 min.", "r²SCAN+U single point with band energies, 3 runs (20 atoms, 168 k-points, bands at 95 k-points, spin-polarised): 44 to 57 s each on 16 vCPUs (AMD EPYC), summing to 2.5 min.", "Together these used 5.7 vCPU-hours."]}}